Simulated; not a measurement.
{"formula": "FeTe", "space_group": "P2_1/m", "property": "the elastic constants, and the bulk, shear and Young's moduli", "method": {"name": "small strains, starting from the crystal as relaxed in BEEF-vdW", "program": "VASP 6.6.1", "run_in": "BEEF-vdW", "as_run": ["VASP strained the relaxed crystal, in BEEF-vdW."], "by_quantity": ["bulk modulus: BEEF-vdW, Hill's mean", "elastic constant C₁₁, elastic constant C₁₂, elastic constant C₁₃, elastic constant C₃₃, elastic constant C₄₄, elastic constant C₆₆: BEEF-vdW; in the listed cell's axes, as a mean over any domains of the calculated P2_1/m structure"], "in_general": "The cell is strained slightly along each independent direction, its atoms are relaxed, and the elastic constants are read from the stresses, in the ground state's own method and magnetic order. The moduli are Hill's means for a dense polycrystal at 0 K. They say how a perfect crystal gives at first, and nothing of when it yields or breaks. Our DFT code, VASP or ABINIT gives the forces and stresses, and our own scripts fit the constants to them. Outside our DFT code they also relax the atoms, and they correct VASP's stress for its cutoff.", "caveats": ["The ground state's runs didn't search the filling of the open d or f shell, so a state of lower energy, perhaps with a gap, may have been missed.", "Real crystals have extra Fe between the layers, as in Fe₁.₀₅Te. It is left out here."]}, "notes": ["VASP strained the relaxed crystal, in BEEF-vdW."], "structure": {"cell": {"a": 3.897, "b": 3.716, "c": 6.792, "beta": 92.28}, "sites": [["Fe", "2e", 0.2298, 0.25, 0.0092], ["Te", "2e", 0.7394, 0.25, 0.2655]], "relaxed_in": "BEEF-vdW", "starting_structure": "a calculated one from the Materials Project"}, "values": {"bulk_modulus_in_GPa": 19, "shear_modulus_in_GPa": 14, "Young's_modulus_in_GPa": 34}, "notes_on_the_results": {"notes": ["Elastic constants in GPa (atoms relaxed under strains of about 2%, x along a and y in the plane of a and b): C₁₁ = 61.2, C₁₂ = 17.0, C₁₃ = 6.5, C₂₂ = 43.9, C₂₃ = 9.9, C₃₃ = 20.5, C₄₄ = 9.6, C₅₅ = 10.5, C₆₆ = 29.9, C₁₅ = 2.0, C₂₅ = 0.6, C₃₅ = 0.7, C₄₆ = −0.6.", "A polycrystal, by Hill's mean: bulk modulus 18.9 GPa, shear modulus 14.4 GPa, Young's modulus 34.4 GPa, Poisson's ratio 0.20."]}, "run_times": {"this_calculation": ["The learned potential PET-OMat, finite-difference Hessian to precondition DFT's relaxation, 9 runs (8 atoms): 12 to 13 s each on 4 vCPUs (AMD EPYC), summing to 1.9 min.", "VASP, BEEF-vdW relaxation in a fixed cell for the elastic constants, 9 runs (8 atoms, 1,458 k-points, spin-polarised): from 80 min (2 steps) to 6.1 h (6 steps) on 16 vCPUs, summing to 27 h.", "Together these used 433 vCPU-hours."]}}